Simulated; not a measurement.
{"formula": "Ni2Bi3", "space_group": "R-3c", "property": "orbital make-up of the electronic states", "method": {"name": "r²SCAN, with Löwdin's projections of the states", "program": "our DFT code", "known_error": "In our tests on 61 crystals, our DFT code and VASP agreed within 0.05 eV on a centre and 1 point on a share nine times in ten, but another choice of orbitals often changes a share by 10 to 60% of itself, and typically moves a centre by 0.1 eV, or by 0.3 for an early metal's d and 0.7 for a metal's p."}, "notes": ["Our DFT code projects the states on free atoms' orbitals, made orthogonal by Löwdin's method, and our own script averages over energy, so counts and shares are approximate.", "A shell's centre is the mean energy of the middle 80% of its filled states, over all its element's atoms, and its marks are the means around their 10% and 90% points. Its count includes its share of the bonds, so a formally empty shell has one too.", "Energies are from the Fermi level, and states are counted down to −12 eV, or −17 for Bi 6s and Bi 6p. A shell may have gaps between its marks, so its centre is a mean and needn't be a level. Weight in a distant band can pull a mark far out, and the centre too.", "Densities of states are of both spins, and are converged to about 5%, except beside narrow peaks and in dips. Those at the Fermi level are averaged over about 0.1 eV, so beside a steep edge they take in its tail.", "The rest of the states lies in shells that aren't named, such as most elements' outer s, or in no orbital, as between the atoms. Most metals' empty p shells aren't projected on, so their neighbours' counts and shares take in part of that weight.", "These states are calculated without spin–orbit coupling, which would split Bi 6p."], "values": {"filled_shells": {"Ni 3d": {"electrons_per_atom": 8.9, "centre_eV": -1.94, "lower_mark_eV": -3.1, "upper_mark_eV": -0.9}, "Bi 6s": {"electrons_per_atom": 1.9, "centre_eV": -11.13, "lower_mark_eV": -12.6, "upper_mark_eV": -6.5}, "Bi 6p": {"electrons_per_atom": 3.3, "centre_eV": -3.18, "lower_mark_eV": -6.2, "upper_mark_eV": -0.8}}, "states_at_the_fermi_level_per_eV_per_atom": 0.55, "mean_states_per_eV_per_atom_in_ranges_from_the_fermi_level": {"−1.5 to 0 eV": 0.87, "−0.3 to 0 eV": 0.56, "0 to 0.3 eV": 0.49, "0 to 1.5 eV": 0.45}, "shares_at_the_fermi_level_percent": {"Bi 6p": 48, "Ni 3d": 41, "Bi 6s": 6, "the rest": 5}, "states_at_the_fermi_level_per_eV_per_atom_of_its_element": {"Ni 3d": 0.55, "Bi 6s": 0.056, "Bi 6p": 0.44}}, "structure": {"cell": {"a": 6.86, "c": 16.314}, "sites": [["Ni", "12c", 0, 0, 0.1677], ["Bi", "18e", 0.3416, 0, 0.25]], "relaxed_in": "r²SCAN", "starting_structure": "a calculated one from the Alexandria database"}, "ground_state": {"method": "r²SCAN", "program": "our DFT code", "energy_above_hull_meV_per_atom": 34, "magnetic_order": "none"}, "notes_on_the_results": {"notes": ["Within 1.5 eV of the Fermi level the density of states, per eV and atom and averaged over about 0.1 eV, is highest (1.89) at the lower end of that range. Within 1.5 eV of the Fermi level it is lowest (0.33) at +1.25 eV."]}, "run_times": {"this_property": ["Our DFT code, r²SCAN single point with density of states (10 atoms, 7×7×7 k-mesh, 12×12×12 k-mesh for the density of states): 30 s on 16 vCPUs (AMD EPYC)."]}}